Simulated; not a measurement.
{"formula": "KNpCl6", "space_group": "R-3", "property": "effective masses", "method": {"name": "r²SCAN+rVV10 without spin–orbit coupling or phonons, as the bare bands' conductivity masses, averaged over each edge's carriers at 300 K", "program": "The DFT code and BoltzTraP2 26.3.1"}, "notes": ["A carrier's mass is the harmonic mean over directions.", "The distance to the next band is the least at one k-point, among the states within 0.1 eV of the edge.", "The masses are averaged over magnetic domains.", "The moments are held in their order, which a real crystal may have lost at 300 K. Another order, even of nearly the same energy, can halve or double a heavy mass.", "Values are capped at 50 mₑ. A heavier mass is only rough, and the interpolation's noise can make it far too light.", "In reality an actinide's 5f bands are much changed by spin–orbit coupling and by correlation, which are left out, so the figures for any edge that is made of them are only a rough guide.", "The remaining notes are on the crystal's structure and ground state.", "A partly filled 5f shell has several states in r²SCAN, and a calculation can end in one that is up to 0.1 eV per atom above the lowest, with another gap and another ranking of the magnetic orders.", "The ground state's moments on neptunium are the spins alone, without the orbital moments that spin–orbit coupling brings. The real moments on neptunium, and their order, may be quite different, or they may vanish.", "r²SCAN puts the filled 5f levels of neptunium too high and the empty ones too low, so the real gap may be much wider than r²SCAN's, as it was by 1.5 to 2 eV in our tests of three dioxides.", "With spin–orbit coupling a gap in r²SCAN+rVV10 is usually too narrow, so it needn't be nearer the real one than the gap without.", "r²SCAN+rVV10 can choose the wrong magnetic order, or give one to a crystal that really has none."], "caution": "Some of these results are doubtful; see the notes after them.", "structure": {"cell": {"a": 9.496, "c": 8.677}, "sites": [["K", "3a", 0, 0, 0], ["Np", "3b", 0, 0, 0.5], ["Cl", "18f", 0.0586, 0.2366, 0.6719]], "relaxed_in": "r²SCAN+rVV10", "starting_structure": "a calculated one, made by putting other elements into a structure from the Materials Project or the Crystallography Open Database and relaxing it with the learned potential PET-OMat"}, "values": {"electron_mass_mₑ": 9.2, "electron_masses_by_direction_mₑ": {"in the ab plane": 11, "along c": 6.7}, "electron_density_of_states_mass_mₑ": 8.8, "effective_density_of_conduction_states_at_300_K_per_cm3": 6.6e+20, "distance_to_the_next_conduction_band_of_its_spin_eV": 0.05, "hole_mass_mₑ": "over 50", "hole_masses_by_direction_mₑ": {"in the ab plane": "over 50", "along c": "over 50"}, "hole_density_of_states_mass_mₑ": 21, "effective_density_of_valence_states_at_300_K_per_cm3": 2.4e+21, "distance_to_the_next_valence_band_of_its_spin_eV": 0.28}, "ground_state": {"method": "r²SCAN+rVV10", "program": "dft", "energy_above_hull_meV_per_atom": 9, "magnetic_order": "antiferromagnetic", "kind_of_order_is_decided_in_this_method": false}, "notes_on_the_results": {"notes": ["Holes: 140 mₑ in the ab plane and 230 along c, with a harmonic mean of 160. Their density-of-states mass, with all bands and valleys, is 21.2 mₑ. At the edge's own wavevector, the next band of its spin lies 0.35 eV lower. Among the states within 0.1 eV of the edge, that vertical distance falls to about 0.28 eV.", "The gap of these bands, 1.07 eV, is well under HSE06's, 2.65, so their edges may be other states than the real ones, or have other shapes.", "The magnetic cell is twice as large as the crystal's primitive cell. That folds the bands, so the next band can be the same one, brought from another wavevector.", "The remaining notes are on the crystal's structure and ground state.", "The crystal's strongest bonds, judged by their lengths, formed chains before its relaxation, and now form a three-dimensional network.", "The magnetic order is undecided, since the lowest states are too close to rank with confidence.", "The gap depends on the order: in r²SCAN+rVV10 and on the same k-points, another state, with a net moment of 2.0 μB per formula unit, has a gap that is 0.16 eV narrower.", "In its magnetic order, a distortion strains the crystal by up to 1.0% and shifts atoms by up to 0.04 Å, which is averaged out in the structure that is given."], "on_the_method": {"known_error": "We have no test on magnets or on bands as narrow as its electrons' and holes', whose masses depend strongly on the functional, and whose real carriers often hop as small polarons."}}, "run_times": {"this_property": ["r²SCAN+rVV10 single point with band energies, 5 runs (16 atoms, 108 k-points, spin-polarised): from 2.5 min to 3.7 min (both of those: bands at 320 k-points) on 16 vCPUs (AMD EPYC), summing to 15 min.", "BoltzTraP2, band interpolation and Boltzmann transport (16 atoms, 12 bands, 204 irreducible k-points): 4 s on 4 vCPUs (AMD EPYC).", "Together these used 4.0 vCPU-hours."]}}